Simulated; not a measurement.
{"formula": "Sr6PN2I3", "space_group": "C2/m", "property": "refractive index and optical absorption", "method": {"name": "r²SCAN+rVV10 by independent particles, moved to HSE06's gap, without excitons, local fields, phonons or spin–orbit coupling", "program": "dft", "known_error": "In our tests on 54 crystals with direct gaps over 1.2 eV, it missed the refractive index measured below the gap by 3% on average, while Abbe numbers were about a quarter too high, and absorption near the edge was often only half the measured."}, "notes": ["If p, d or f levels of I form a band edge, spin–orbit coupling mixes them, which can brighten a weak or forbidden transition, though not one that parity forbids.", "The onsets share the error of HSE06's gap. In our tests on 150 semiconductors to which it gave 1 to 4 eV, HSE06 missed the measured gap by 0.3 eV on average, and was up to about 1 eV too narrow in ionic ones.", "Coordinates of k are in the reciprocal axes of the conventional cell.", "The remaining notes are on the crystal's structure and ground state.", "The gap in r²SCAN+rVV10 is typically 20 to 30% too narrow, by our tests."], "structure": {"cell": {"a": 7.193, "b": 12.456, "c": 8.121, "beta": 107.21}, "sites": [["Sr", "4i", 0.3048, 0, 0.8237], ["Sr", "8j", 0.2412, 0.1821, 0.178], ["P", "2a", 0, 0, 0], ["N", "4g", 0, 0.3332, 0], ["I", "2d", 0, 0.5, 0.5], ["I", "4h", 0, 0.1613, 0.5]], "relaxed_in": "r²SCAN+rVV10", "starting_structure": "a calculated one from the Alexandria database"}, "values": {"refractive_index_at_long_wavelengths": 2.26, "electronic_permittivity": 5.09, "refractive_index_at_589_nm": 2.42, "refractive_index_at_589_nm_by_polarisation": {"along a": 2.42, "along b": 2.42, "perpendicular to the ab plane": 2.44}, "birefringence_at_long_wavelengths": 0.032, "birefringence_at_589_nm": 0.025, "abbe_number": null, "onset_of_direct_absorption_at_1_per_μm_eV": 2.74, "onset_above_band_gap_eV": 0.1, "onset_of_direct_absorption_at_10_per_μm_eV": 3.25, "direct_absorption_at_589_nm_per_μm": 0, "efficiency_of_an_ideal_solar_cell_0.5_μm_thick_by_direct_absorption_percent": 8.3}, "ground_state": {"method": "r²SCAN+rVV10", "program": "dft", "energy_above_hull_meV_per_atom": 22, "magnetic_order": "none"}, "notes_on_the_results": {"notes": ["Every transition is moved up by 0.56 eV, which makes the least direct gap 2.64 eV, as in HSE06. That is also its band gap.", "The transition across r²SCAN+rVV10's least direct gap, at the zone-boundary point k = (0, 1, 0), is weak: its Kane energy 2|p|²/m is 0.09 eV, as a mean over polarisations. The first transition at that point whose mean Kane energy is 1 eV or more lies 0.97 eV higher.", "The polarisations' onsets lie close together: their spread, from where one reaches 1 per μm to where all do, is 0.05 eV.", "Up to 10 eV, the mean ε₂, smoothed by 0.1 eV, has peaks of 5.7 at 4.3 eV and 6.9 at 7.7 eV.", "The mean index rises by 0.1855 from 656 to 486 nm, for an Abbe number of 7.7, which doesn't count, since the crystal absorbs at or near those wavelengths.", "Sunlight (AM1.5G) offers 4.6 mA/cm² above the band gap of 2.64 eV, of which a film 500 nm thick on a mirror, with no reflection at its front, absorbs 3.9. With only the radiative loss of a perfect absorber with that gap, a film's efficiency would be 8.3%."]}, "run_times": {"this_property": ["HSE06 single point with band energies (12 atoms, 30 k-points, bands at 4 k-points): 26 s on 16 vCPUs (Intel Xeon).", "r²SCAN+rVV10 single point with independent-particle optics (12 atoms, 48 k-points, 155 bands, k·p interpolation between the k-points): 2.2 min on 4 vCPUs (Intel Xeon).", "r²SCAN+rVV10 single point with independent-particle optics (12 atoms, 48 k-points, 1 k-point for the optics, 53 empty bands): 78 s on 4 vCPUs (Intel Xeon).", "Together these used 21 vCPU-minutes."]}}